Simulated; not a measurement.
{"molecule": "ZrF3", "what": "The cross section and rate for the ionisation of zirconium trifluoride by electrons, with its polarisability, in the gas", "formula": "F3Zr", "about": "Each species is calculated as one molecule in vacuum, in its lowest form found. Molecules are chosen to fill series, and some have never been made.", "series": ["The ions of MF3, in the gas", "The ions of ZrF2X, in the gas", "The ions of ZrX3, in the gas", "The ions of ZrH₃₋ₙFₙ, in the gas", "The ions of ZrMe₃₋ₙFₙ, in the gas", "The ions of ZrFₙ, in the gas", "The ions of ZrF₃₋ₙClₙ, in the gas", "The ions of ZrF₃₋ₙ(NH2)ₙ, in the gas", "The ions of ZrF₃₋ₙ(NMe2)ₙ, in the gas", "The ions of ZrF₃₋ₙ(OH)ₙ, in the gas"], "method": {"structure": "The lowest form found of the neutral, a doublet, from starts that the learned potential OrbMol-v2 proposed. It was relaxed in ωB97X-D3(BJ), in PySCF.", "cross_section": "The binary-encounter-Bethe (BEB) model of Kim and Rudd (Phys. Rev. A 50, 3954), a formula with no fitted constant, on the binding and kinetic energies of Hartree–Fock orbitals from PySCF 2.15.1. Those are in def2-TZVP. The level with the largest share (100%) of the orbital that ωB97X-D3(BJ)'s ion lacks is moved to ωB97M-V's vertical ionisation energy, as is any that lies above that, and the others keep Hartree–Fock's energies, which are often too deep. The rates depend strongly on those levels, so they're rougher than the peak. It's the total over all the ions that a collision gives, but leaves out excitation followed by autoionisation. Orbitals of like energies are listed together. Atoms beyond Ne have that basis uncontracted, and SBKJC core potentials, after Huo and Kim (Chem. Phys. Lett. 319, 576). Ionisation from those cores is left out.", "on_G₀W₀'s_levels": "The same sum, on ωB97X-D3(BJ)'s orbitals in that basis, with their binding energies from PySCF's G₀W₀ (density-fitted, by analytic continuation), and with no level moved. Each estimates a band of the photoelectron spectrum, without spin–orbit coupling, though beyond about 20 eV a real band often breaks up into satellites. Levels that DFT puts deeper than 40 eV only keep DFT's energies, and are marked so. A level's make-up is Löwdin's, in the free atoms' orbitals. Each spin has levels of its own, which only roughly stand for the ion's multiplets.", "dipole_and_polarisability": "ωB97M-V without its VV10 term, in PySCF, with all electrons in x2c-TZVPPall and diffuse functions. The polarisability is the electronic part alone, from the dipole in small static fields."}, "checks_against_measurements": ["On 1 measured peak cross section of a transition metal's compound, BEB on Hartree–Fock's levels is off by 0.30 Å² (2.0%), but that is too few to judge. BEB on G₀W₀'s levels is off by 9.7%.", "The rates, and the cross sections away from the peak, aren't checked.", "On 23 measured first photoelectron bands of transition metals' compounds (mostly closed shells), G₀W₀ is off by a mean of 0.25 eV (2.6%) and at most 0.7 eV, which passes the limit of 5% that was set beforehand. Their deeper levels aren't checked.", "On 16 measured polarisabilities (of hydrides, halides, three metallocenes and OsO4), ωB97M-V is off by a mean of 0.31 Å³ (3.6%), which passes the limit of 6% that was set beforehand, as do its trends. It had no case like this one, so this counts as unchecked."], "vertical_ionisation_energy_eV": {"ωB97M-V": 8.15, "PBE0-D3(BJ)": 8.24, "r²SCAN-D4": 8.16, "B2GP-PLYP-D3(BJ)": 8.19, "CCSD(T)": 8.19}, "Hartree–Fock_orbitals_[binding_eV,kinetic_eV,electrons]": [[9.0, 30.6, 1, "moved to the ionisation energy"], [16.9, 83.3, 8], [17.4, 78.3, 4], [18.2, 79.4, 6], [39.5, 86.2, 4], [41.7, 42.2, 1], [42.0, 105.8, 2], [43.4, 40.5, 1], [45.2, 62.6, 4], [70.3, 27.7, 2], [714.8, 1013.4, 6]], "BEB_cross_section_Å²": {"10 eV": 0.208, "12 eV": 0.422, "15 eV": 0.679, "20 eV": 1.42, "30 eV": 3.32, "50 eV": 5.25, "70 eV": 6.13, "100 eV": 6.53, "200 eV": 5.95, "500 eV": 3.92, "1000 eV": 2.49}, "its_peak": {"eV": 110, "Å²": 6.55}, "BEB_rate_coefficient_for_Maxwellian_electrons_m³_per_s": {"kT = 2 eV": {"value": 2.1e-16, "with_the_methods'_highest_and_lowest_ionisation_energies": [2e-16, 2.1e-16]}, "kT = 3 eV": {"value": 1.2e-15, "with_the_methods'_highest_and_lowest_ionisation_energies": [1.2e-15, 1.2e-15]}, "kT = 5 eV": {"value": 6.5e-15, "with_the_methods'_highest_and_lowest_ionisation_energies": [6.3e-15, 6.5e-15]}, "kT = 10 eV": {"value": 3.4e-14, "with_the_methods'_highest_and_lowest_ionisation_energies": [3.4e-14, 3.4e-14]}}, "on_G₀W₀'s_levels": {"G₀W₀_levels_[binding_eV,kinetic_eV,electrons,make-up]": [[8.0, 29.5, 1, "63% Zr 4d, 32% Zr 5s"], [14.9, 85.0, 8, "98% F 2p"], [15.4, 78.3, 4, "90% F 2p"], [16.0, 79.4, 6, "86% F 2p"], [34.7, 101.5, 4, "76% F 2s"], [36.2, 107.1, 2, "89% F 2s"], [38.1, 41.7, 1, "100% Zr 4p"], [39.0, 40.9, 1, "100% Zr 4p"], [40.1, 48.6, 4, "78% Zr 4p"], [62.1, 27.8, 2, "98% Zr 4s", "DFT's"], [673.4, 1012.9, 6, "100% F 1s", "DFT's"]], "BEB_cross_section_Å²": {"10 eV": 0.235, "12 eV": 0.458, "15 eV": 0.737, "20 eV": 2.14, "30 eV": 4.34, "50 eV": 6.55, "70 eV": 7.49, "100 eV": 7.85, "200 eV": 7.0, "500 eV": 4.54, "1000 eV": 2.87}, "its_peak": {"eV": 102, "Å²": 7.85}, "BEB_rate_coefficient_for_Maxwellian_electrons_m³_per_s": {"kT = 2 eV": 2.5e-16, "kT = 3 eV": 1.5e-15, "kT = 5 eV": 8.5e-15, "kT = 10 eV": 4.5e-14}, "agreement": "Its first level, at 8.04 eV, is 1% below ωB97M-V's vertical ionisation energy. Its peak is 20% above that on Hartree–Fock's levels, and its rate at kT = 3 eV is 25% above theirs."}, "in_ωB97M-V": {"dipole_moment_D": 0.01, "mean_polarisability_Å³": 6.65}, "atoms_in_ωB97X-D3(BJ)_Å": "Zr 0.000 0.000 0.000; F 0.401 1.126 -1.494; F 1.324 -0.311 1.345; F -1.721 -0.822 0.146", "run_times": ["ωB97X-D3(BJ) relaxations of a neutral species, with its vibrations, and its single points in four functionals and with spin–orbit coupling, and its ions at that structure, its Hartree–Fock orbitals and its dipole in small fields, in PySCF (4 atoms): 297 s on 4 vCPUs (AMD EPYC).", "ωB97X-D3(BJ) single points of a neutral and its cation, with the neutral's Hartree–Fock orbitals and G0W0 levels, in PySCF (4 atoms): 30 s on 4 vCPUs (Intel Xeon)."]}